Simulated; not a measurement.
{"formula": "Sr2ZnP2", "space_group": "Cmc2_1", "property": "point defect", "of": {"defect": "C on P's site", "site": ["P", "4a", 0, 0.165, 0.7215]}, "method": {"name": "r²SCAN+rVV10 supercell at one k-point, searched from several starting structures in PBEsol, corrected for its size, and set against HSE06's band edges", "program": "VASP 6.6.1, with our DFT code for the band edges and the permittivity, and pydefect 0.10.1 for the correction", "known_error": "Twenty-four acceptors' levels were 0.26 eV from measured ones on average, and mostly too deep; formation energies were 0.5 eV off for Schottky and Frenkel pairs, nearly all in halides, and a like calculation of neutral oxygen vacancies was 0.8 eV off."}, "notes": ["Charges from +1 to −1 were calculated, in a supercell of 50 atoms whose images lie 11.1 Å apart. There, at one mean-value k-point, away from Γ, VASP relaxed eleven defect structures with PBEsol, and then, with r²SCAN+rVV10, the best at each charge that the defect held. A relaxation stops, often at its first step in the second functional, once it is predicted to gain under 4 meV more in the first or 8 meV in the second, and that gain is counted. One that runs out of steps may have up to 50 meV left. The size correction (after Kumagai and Oba) uses a static permittivity of 14.3 to 18.2 by axis. Of two sites it is on the one that is lowest at a charge of −1, by 0.63 eV in PBEsol. Its other charges were started only there, and on another site its levels may differ.", "Only the nearest neighbours are listed, so longer bonds may be left out.", "The remaining notes are on the crystal's structure and ground state.", "The gap in r²SCAN+rVV10 is typically 20 to 30% too narrow, by our tests."], "values": {"host_band_gap_eV": 1.54, "stable_charges": [0, -1], "transition_levels": [{"charges": "0/-1", "above_valence_band_eV": 0.42, "below_conduction_band_eV": 1.12}], "formation_energy_with_fermi_level_at_valence_band_top_eV": {"0": 2.69, "-1": 3.11}, "formation_energy_with_fermi_level_in_mid_gap_eV": 2.34, "growth_for_these_energies": {"favours_the_defect": "most", "chemical_potentials_from_elements_at_0_K_eV": {"C": -0.07, "P": -1.8}, "in_equilibrium_with": ["solid Sr₄Zn₅₁ from the Materials Project", "solid Sr₃P₂ from the Materials Project", "solid Sr₂C₆P from our own calculations"]}, "unpaired_electrons": {"0": 1, "-1": 0}, "capture_of_a_carrier": {"charge_before": 0, "captures": "electron", "zero_phonon_line_eV": 1.12, "relaxation_energy_eV": 0.36, "mean_phonon_energy_meV": 23, "huang_rhys_factor": 15.4, "classical_barrier_to_nonradiative_capture_eV": 0.4, "emission_peak_if_radiative_eV": 0.76, "emission_width_at_300_K_eV": 0.33}}, "structure": {"cell": {"a": 4.197, "b": 16.093, "c": 7.395}, "sites": [["Sr", "4a", 0, 0.0348, 0], ["Sr", "4a", 0, 0.2064, 0.3281], ["Zn", "4a", 0, 0.4054, 0.1412], ["P", "4a", 0, 0.165, 0.7215], ["P", "4a", 0, 0.4385, 0.7982]], "relaxed_in": "r²SCAN+rVV10", "starting_structure": "a calculated one from the Alexandria database"}, "ground_state": {"method": "r²SCAN+rVV10", "program": "our DFT code", "energy_above_hull_meV_per_atom": 0, "magnetic_order": "none"}, "notes_on_the_results": {"notes": ["Aligned by the mean electrostatic potential, HSE06's valence-band top lies 0.28 eV below r²SCAN+rVV10's, and its conduction-band bottom 0.13 eV above r²SCAN+rVV10's, whose gap is 1.13 eV with the supercell's settings. Unless it is said below, a deep level stays put while those edges move, so its depth changes by that edge's shift.", "At a charge of −1, it has 2 Zn at 2.11 Å and 4 Sr at 2.76 to 2.87 Å, where P had 2 Zn at 2.46 Å and 4 Sr at 2.94 to 3.05 Å. At a charge of 0, with one unpaired electron and 72% of the atoms' spin on one C, it has 2 Zn at 2.12 Å and 4 Sr at 2.73 to 3.13 Å, where P had 2 Zn at 2.46 Å and 4 Sr at 2.94 to 3.05 Å.", "At a charge of 0 the defect can capture an electron from the conduction-band bottom, which frees 1.12 eV. The atoms then move, by 2.7 amu^½ Å in mass-weighted distance, and give 0.36 eV to phonons, so the emission peaks at 0.76 eV. Of that relaxation, 0.12 eV is the correction for the cell's size, mostly for the ions' polarisation beyond it. The motion and its forces are only those within the cell. By the forces that set off that motion, the phonons' mean energy is 23 meV, and so the Huang–Rhys factor is 15. That makes the band 0.22 eV wide at half its height in the cold, and 0.33 eV at 300 K. The two states' parabolas cross 0.40 eV up, which is the classical barrier to capture without light. Any error in HSE06's gap passes into these energies. Stiff modes rule the phonons' mean energy, so the Huang–Rhys factor is a lower bound. In our tests in GaN, this method's emission peaks were 0.15 to 0.9 eV too low."]}, "run_times": {"this_property": ["Our DFT code, r²SCAN single point, 2 runs (10 atoms): 15 s (160 k-points) and 18 s (48 k-points) on 4 vCPUs (AMD EPYC).", "Our DFT code, r²SCAN single point with band energies, 2 runs (10 atoms, 48 k-points): 11 s (bands at 8 k-points) and 24 s (bands at 66 k-points) on 4 vCPUs (AMD EPYC).", "Our DFT code, HSE06 single point (10 atoms, 80 k-points): 48 s on 16 vCPUs (AMD EPYC).", "Our DFT code, r²SCAN single point with band energies (10 atoms, 80 k-points, bands at 4 k-points): 19 s on 4 vCPUs (Intel Xeon).", "Our DFT code, r²SCAN DFPT Γ-point phonons, permittivity and Born charges with their ground state (10 atoms, 120 k-points, 540-point k-mesh for the density and further k-points of its own for the field's response): 68 s on 16 vCPUs (AMD EPYC).", "pydefect, finite-size charge corrections, 18 runs: 2 to 3 s each on 4 vCPUs, summing to 41 s.", "Its runs, timed or not, include those on the perfect crystal, and any on an element, but not those behind its hull of competing phases."]}}